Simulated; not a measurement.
{"formula": "Zn2Ge2AsP3", "space_group": "C2", "property": "point defect", "of": {"defect": "O on P's site", "site": ["P", "2b", 0, 0.7553, 0.5]}, "method": {"name": "HSE06 supercell at one k-point, with the atoms held where r²SCAN left them after a search in PBEsol, and corrected for its size", "program": "VASP 6.6.1, with our DFT code for the band gap and the permittivities, and pydefect 0.10.1 for the correction", "known_error": "Twenty donors' levels were 0.13 eV from measured ones on average, but the eight deeper than 0.1 eV were 0.3 off and the worst 1.2."}, "notes": ["Only the nearest neighbours are listed, so longer bonds may be left out.", "The remaining notes are on the crystal's structure and ground state.", "The gap in r²SCAN is typically 20 to 30% too narrow, by our tests."], "values": {"host_band_gap_eV": 1.8, "stable_charges": [1, -1], "transition_levels": [{"charges": "+1/-1", "above_valence_band_eV": 0.71, "below_conduction_band_eV": 1.08}]}, "structure": {"cell": {"a": 12.142, "b": 5.493, "c": 5.511, "beta": 116.76}, "sites": [["Zn", "4c", 0.1291, 0, 0.8699], ["Ge", "4c", 0.1263, 0.5134, 0.381], ["As", "2a", 0, 0.2564, 0], ["P", "2b", 0, 0.7553, 0.5], ["P", "4c", 0.2501, 0.2594, 0.7441]], "relaxed_in": "r²SCAN", "starting_structure": "a calculated one from the Open Quantum Materials Database"}, "ground_state": {"method": "r²SCAN", "program": "our DFT code", "energy_above_hull_meV_per_atom": 4, "magnetic_order": "none"}, "notes_on_the_results": {"notes": ["Charges from +1 to −1 were calculated, in a supercell of 48 atoms whose images lie 10.2 Å apart. There, at one mean-value k-point, away from Γ, VASP relaxed 13 defect structures with PBEsol, and then, with r²SCAN, the best at each charge that the defect held. A relaxation stops, often at its first step in the second functional, once it is predicted to gain under 4 meV more in the first or 8 meV in the second, and that gain is counted. One that runs out of steps may have up to 50 meV left. The size correction (after Kumagai and Oba) uses a static permittivity of 12.6 to 13.0 by axis. Of two sites it is on the one that is lowest at a charge of +1, by 0.07 eV in PBEsol. Its other charges were started only there, and on another site its levels may differ.", "VASP then ran HSE06 on three of the defect's structures and on the perfect cell, with the atoms held. Those are the states that were stable in r²SCAN or might become so, and the hybrid hasn't tested any other charge. The valence-band top is the perfect cell's highest level, moved by r²SCAN's step from its k-point to the true top, and the gap of 1.8 eV is HSE06's by our DFT code.", "As the Fermi level rises through the gap, the defect's charge goes from +1 to −1. (+1/−1) lies 0.71 eV above the valence-band top and 1.08 eV below the conduction-band bottom. It takes more than one electron at once (negative U), and there the charge 0 lies 0.36 eV higher.", "Counting from the valence-band top, the study from r²SCAN's energies, in the same gap, has (+1/−1) at 0.67 eV.", "At a charge of +1, it has 2 Ge at 1.97 Å and 1 Zn at 2.17 Å, where P had 2 Ge at 2.34 Å and 2 Zn at 2.35 Å (of which 1 Zn is now 3.03 Å away), and lies 0.4 Å off the site. At a charge of −1, it has 1 Ge at 1.83 Å and 2 Zn at 2.03 to 2.08 Å, where P had 2 Ge at 2.34 Å and 2 Zn at 2.35 Å (of which 1 Ge is now 2.87 Å away), and lies 0.8 Å off the site."]}, "run_times": {"this_property": ["Our DFT code, r²SCAN single point (8 atoms, 60 k-points): 5 s on 4 vCPUs (AMD EPYC 9R45).", "Our DFT code, HSE06 single point with band energies (8 atoms, 5×5×5 k-mesh, bands at 4 k-points): 97 s on 16 vCPUs (AMD EPYC).", "Our DFT code, r²SCAN single point with band energies (8 atoms, 128 k-points, bands at 4 k-points): 7 s on 4 vCPUs (AMD EPYC 9R45).", "Our DFT code, r²SCAN DFPT Γ-point phonons, permittivity and Born charges with their ground state (8 atoms, 96 k-points, 384-point k-mesh for the density and further k-points of its own for the field's response): 97 s on 16 vCPUs (AMD EPYC).", "pydefect, finite-size charge corrections, 13 runs: 2 to 3 s each on 4 vCPUs (AMD EPYC), summing to 31 s.", "Its runs, timed or not, include those on the perfect crystal, and the semilocal search for the defect's structures."]}}